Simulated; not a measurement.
{"material": "amorphous SiO₂/largely crystalline HfO₂ with an oxide layer of 75% Sc and 25% Ag", "family": "dipole layers between amorphous silica and largely crystalline hafnia", "design": {"dopant": "Sc", "codopant": "Ag", "share": 25}, "added_cations_1e14_per_cm2": {"Ag": 1.81, "Sc": 5.44}, "method": "Learned potentials made this structure. NEP89 quenched the two films, and PET-MAD relaxed them, and then, with every mass set to 25 u, melted the middle of the stack at 5000 K, held it at 3200 K for 4.5 ps, cooled it to 1400 K in 9 ps and then to 100 K, and relaxed it. r²SCAN at 500 eV (PAW, Γ point, dipole correction) then relaxed it for up to 12 steps, towards 0.12 eV/Å. Atoms tagged 0 stayed where the potentials put them, and those tagged 2 moved as one body. The undoped stacks' and crystalline oxides' values were calculated beforehand in the DFT code, with the same PAW files. A threshold shift is the vacuum step of a blank, which is the same stack with a layer of HfO₂, less this stack's.", "check_against_measurements": "This method missed its check: for six elements, differences between mean shifts were 0.32 V off, where 0.25 was allowed and predicting no change gives 0.44. That supports a large change's direction, and not its size. The other quantities are unchecked. No measured shift was compared for Ag. Measured with Sc alone, in other stacks: −0.05 V for a whole film of its oxide, with fixed charge taken out (Adachi et al., ECS Transactions 11(4), 157, 2007).", "limits": "There is no silicon channel, gate metal or fixed charge, and the layer was put at the interface by hand. The potentials have no explicit long-range electrostatics. PET-MAD's energies favour large dipoles more than r²SCAN's do, so it probably exaggerates differences between layers. The slab's free faces can set its gap. The melt's height is fixed by an assumed volume for each oxide, which the added thickness mostly repeats.", "note": "This is one small glass. Its step scatters from glass to glass by 0.6 to 1.2 V, depending on the layer, so only the mean of many is a prediction. A state's shares are as the DFT code divides it among the atoms, and another division would give other shares.", "zero_of_the_shifts": "The blank only adds HfO₂ to HfO₂, which should shift nothing, yet its vacuum step lies 0.26 ± 0.05 V from that of the stack with no layer, for an unknown cause. So the zero of these shifts is unsure by about that much, and those from the blank were mostly more negative than the measured ones.", "threshold_shift_of_all_cells_V": {"mean": -0.388, "standard_error": 0.074, "cells": 125, "mean_from_the_stack_with_no_layer": -0.122}, "r2SCAN": {"vacuum_step_hafnia_less_silica_eV": -1.306, "slab_gap_eV": 3.759, "highest_filled_state_shares": {"O": 0.54, "Si": 0.0, "Hf": 0.02, "Sc": 0.01, "Ag": 0.42}, "lowest_empty_state_shares": {"O": 0.4, "Si": 0.0, "Hf": 0.59, "Sc": 0.01, "Ag": 0.0}, "threshold_shift_V": -0.117, "largest_force_left_eV_per_angstrom": 0.065, "dopants": {"Ag": {"effective_coordination_number": 3.77, "oxygen_bond_angstrom": 2.402, "share_of_its_oxygens_on_Si": 0.75, "share_of_its_oxygens_on_Hf": 0.25}, "Sc": {"effective_coordination_number": 4.74, "oxygen_bond_angstrom": 2.084, "share_of_its_oxygens_on_Si": 0.35, "share_of_its_oxygens_on_Hf": 0.65}}, "Si_O_Si_bridges": 43, "oxygens_on_one_Si": 10, "O_O_bonds": 0}, "structure_from_the_learned_potentials": {"cell_angstrom": [10.5, 10.5, 29.0], "elements": "O O Si O O O O O O Si Si O Si Si Si O O O Si O O O Si O O O Si Si O O Si O O O Si O Si O O Si O O O O O Si O Si O Si Si O O Si Si Si O O O O O Si O O O O Si Si O O O O Hf Hf O Hf O O Hf O Hf O O Hf Hf O Hf O Hf O O O O O O Hf O O O O O Hf O Hf O O Hf Hf O O Hf O O O O O O O O O Hf O O O O Hf O O Hf Hf Hf O O Hf O Hf Hf O O O O O Hf O Sc Ag O Sc O O O O O Sc O O Sc Sc O Ag Sc O", "tags": "100001000111110101000100000111101001000111011101100111001001000100101010111212121111222121222211111122111121212122212122121122121111222222221122111111111111111111", "positions_angstrom": [[5.422, 4.476, 10.339], [2.27, 1.735, 8.536], [4.449, 5.534, 6.339], [8.019, 7.15, 5.346], [8.524, 3.012, 6.571], [9.748, 5.363, 10.331], [5.318, 6.712, 5.598], [0.569, 9.319, 8.786], [6.514, 10.289, 7.836], [2.963, 0.77, 9.709], [0.803, 6.975, 12.611], [5.839, 8.921, 9.925], [9.672, 1.797, 13.91], [1.958, 1.342, 12.543], [6.81, 8.898, 8.654], [8.358, 1.632, 12.996], [5.598, 1.404, 5.974], [8.352, 8.972, 9.296], [6.651, 0.181, 6.238], [6.735, 7.722, 7.544], [9.37, 0.597, 7.99], [0.475, 1.196, 13.16], [8.494, 4.187, 7.683], [1.124, 5.967, 8.462], [9.398, 8.479, 7.037], [2.342, 7.92, 7.315], [1.857, 1.486, 6.949], [9.409, 3.722, 10.332], [6.792, 0.464, 11.298], [1.055, 5.315, 12.925], [7.366, 1.894, 11.772], [7.057, 4.287, 8.384], [5.097, 5.165, 12.895], [2.818, 5.676, 6.245], [5.484, 4.293, 8.728], [2.326, 2.954, 12.568], [4.62, 2.615, 6.471], [8.17, 0.663, 5.802], [8.886, 5.684, 7.267], [5.358, 5.168, 14.518], [9.715, 7.051, 13.002], [7.593, 5.086, 12.03], [1.88, 10.378, 6.717], [1.89, 7.942, 13.242], [10.489, 3.247, 11.457], [0.808, 5.851, 10.012], [4.791, 5.529, 7.934], [1.358, 4.062, 11.93], [4.751, 9.386, 12.21], [1.972, 9.331, 7.95], [1.638, 6.504, 6.995], [8.124, 2.758, 10.612], [9.461, 0.849, 15.183], [6.106, 4.454, 11.843], [9.27, 1.555, 6.667], [6.573, 7.714, 5.924], [0.945, 7.153, 10.951], [0.367, 1.914, 6.39], [4.869, 4.063, 5.739], [6.137, 2.84, 12.303], [4.868, 2.918, 8.073], [9.285, 6.987, 6.385], [3.149, 9.836, 8.942], [4.809, 3.722, 15.112], [9.59, 3.572, 8.711], [6.321, 9.27, 5.452], [5.402, 10.142, 10.972], [9.541, 9.507, 8.293], [4.476, 0.856, 10.316], [3.066, 2.214, 6.152], [1.866, 4.72, 10.537], [0.346, 6.641, 5.994], [8.72, 4.567, 19.328], [10.06, 6.945, 17.295], [3.361, 1.6, 16.183], [3.09, 0.772, 22.116], [6.646, 0.43, 19.971], [8.339, 9.864, 21.638], [5.004, 9.27, 19.546], [6.588, 7.459, 23.651], [10.056, 0.065, 16.831], [10.229, 0.497, 19.944], [8.314, 0.187, 17.877], [1.096, 1.973, 19.125], [10.089, 6.02, 22.128], [3.085, 4.646, 23.601], [8.342, 3.355, 23.224], [6.459, 5.442, 19.847], [4.84, 8.607, 23.222], [6.82, 8.311, 19.409], [1.34, 7.136, 21.835], [4.838, 1.891, 21.831], [4.84, 7.138, 21.833], [3.087, 9.896, 23.584], [10.353, 4.786, 17.885], [8.418, 9.622, 19.578], [6.265, 1.628, 16.116], [1.524, 6.778, 18.021], [10.084, 6.006, 20.087], [10.032, 8.548, 19.058], [10.088, 7.458, 23.65], [3.089, 6.019, 22.128], [3.159, 8.583, 19.796], [1.288, 5.117, 19.429], [4.696, 7.949, 17.8], [2.761, 8.447, 15.873], [6.588, 6.022, 22.125], [4.636, 4.421, 19.577], [10.093, 2.206, 23.644], [5.036, 2.799, 18.529], [8.339, 8.61, 23.223], [0.401, 2.086, 17.242], [8.344, 4.614, 21.645], [1.343, 1.89, 21.826], [1.335, 9.862, 21.637], [2.325, 4.774, 16.309], [6.592, 9.902, 23.594], [3.144, 5.74, 20.063], [4.845, 9.863, 21.638], [10.094, 4.648, 23.602], [1.422, 9.401, 19.594], [3.089, 2.202, 23.651], [8.243, 6.219, 17.974], [9.916, 8.661, 16.355], [4.835, 4.612, 21.645], [4.839, 3.355, 23.226], [10.392, 3.38, 19.87], [6.59, 4.649, 23.596], [3.296, 6.739, 16.762], [6.555, 1.525, 18.061], [3.495, 10.122, 16.742], [2.511, 3.492, 18.876], [8.338, 7.139, 21.834], [10.091, 0.771, 22.118], [6.589, 2.209, 23.647], [1.34, 8.606, 23.222], [6.589, 0.773, 22.119], [3.092, 7.456, 23.654], [10.089, 9.9, 23.593], [8.341, 1.89, 21.831], [4.673, 5.332, 17.761], [2.574, 0.716, 19.952], [1.342, 3.355, 23.224], [1.34, 4.611, 21.643], [0.437, 4.043, 16.133], [8.314, 7.266, 11.12], [1.967, 0.832, 10.989], [8.854, 5.423, 13.896], [4.534, 6.391, 15.179], [6.993, 5.309, 14.791], [7.805, 3.088, 18.394], [4.914, 0.076, 18.086], [9.787, 3.374, 14.414], [3.486, 9.064, 13.711], [3.039, 0.608, 13.468], [4.663, 10.064, 15.137], [3.74, 3.465, 16.861], [6.328, 6.684, 18.203], [9.964, 5.806, 15.584], [7.61, 3.481, 16.015], [4.79, 1.536, 14.726], [1.511, 10.248, 17.72]]}, "structure_after_r2SCAN": {"cell_angstrom": [10.5, 10.5, 29.0], "elements": "O O Si O O O O O O Si Si O Si Si Si O O O Si O O O Si O O O Si Si O O Si O O O Si O Si O O Si O O O O O Si O Si O Si Si O O Si Si Si O O O O O Si O O O O Si Si O O O O Hf Hf O Hf O O Hf O Hf O O Hf Hf O Hf O Hf O O O O O O Hf O O O O O Hf O Hf O O Hf Hf O O Hf O O O O O O O O O Hf O O O O Hf O O Hf Hf Hf O O Hf O Hf Hf O O O O O Hf O Sc Ag O Sc O O O O O Sc O O Sc Sc O Ag Sc O", "tags": "100001000111110101000100000111101001000111011101100111001001000100101010111212121111222121222211111122111121212122212122121122121111222222221122111111111111111111", "positions_angstrom": [[5.392, 4.471, 10.326], [2.27, 1.735, 8.536], [4.449, 5.534, 6.339], [8.019, 7.15, 5.346], [8.524, 3.012, 6.571], [9.701, 5.383, 10.304], [5.318, 6.712, 5.598], [0.569, 9.319, 8.786], [6.514, 10.289, 7.836], [2.945, 0.771, 9.709], [0.733, 7.011, 12.577], [5.821, 8.914, 9.911], [9.614, 1.834, 13.859], [1.919, 1.379, 12.519], [6.81, 8.898, 8.654], [8.349, 1.62, 12.901], [5.598, 1.404, 5.974], [8.348, 8.975, 9.287], [6.651, 0.181, 6.238], [6.735, 7.722, 7.544], [9.37, 0.597, 7.99], [0.455, 1.233, 13.174], [8.494, 4.187, 7.683], [1.124, 5.967, 8.462], [9.398, 8.479, 7.037], [2.342, 7.92, 7.315], [1.857, 1.486, 6.949], [9.377, 3.74, 10.325], [6.77, 0.471, 11.235], [1.02, 5.364, 12.914], [7.331, 1.9, 11.714], [7.057, 4.287, 8.384], [5.027, 5.164, 12.845], [2.818, 5.676, 6.245], [5.484, 4.293, 8.728], [2.284, 2.988, 12.56], [4.62, 2.615, 6.471], [8.17, 0.663, 5.802], [8.886, 5.684, 7.267], [5.25, 5.187, 14.472], [9.644, 7.067, 12.944], [7.542, 5.09, 12.004], [1.88, 10.378, 6.717], [1.812, 7.994, 13.195], [10.437, 3.287, 11.474], [0.766, 5.865, 10.001], [4.791, 5.529, 7.934], [1.311, 4.101, 11.936], [4.745, 9.39, 12.2], [1.972, 9.331, 7.95], [1.638, 6.504, 6.995], [8.083, 2.779, 10.565], [9.338, 0.9, 15.129], [6.061, 4.45, 11.826], [9.27, 1.555, 6.667], [6.573, 7.714, 5.924], [0.89, 7.176, 10.92], [0.367, 1.914, 6.39], [4.869, 4.063, 5.739], [6.111, 2.838, 12.277], [4.868, 2.918, 8.073], [9.285, 6.987, 6.385], [3.149, 9.836, 8.942], [4.697, 3.745, 15.058], [9.59, 3.572, 8.711], [6.321, 9.27, 5.452], [5.383, 10.14, 10.954], [9.541, 9.507, 8.293], [4.449, 0.858, 10.324], [3.066, 2.214, 6.152], [1.815, 4.732, 10.534], [0.346, 6.641, 5.994], [8.562, 4.625, 19.236], [9.905, 7.004, 17.216], [3.234, 1.624, 16.108], [2.926, 0.826, 22.022], [6.489, 0.474, 19.887], [8.175, 9.918, 21.543], [4.848, 9.314, 19.466], [6.424, 7.513, 23.556], [9.905, 0.1, 16.767], [10.066, 0.547, 19.856], [8.151, 0.224, 17.788], [0.945, 2.02, 19.041], [9.925, 6.074, 22.033], [2.921, 4.7, 23.507], [8.178, 3.409, 23.13], [6.298, 5.493, 19.755], [4.676, 8.661, 23.127], [6.664, 8.356, 19.32], [1.176, 7.19, 21.741], [4.674, 1.944, 21.736], [4.676, 7.192, 21.738], [2.923, 9.95, 23.49], [10.191, 4.853, 17.803], [8.255, 9.668, 19.491], [6.166, 1.65, 16.045], [1.375, 6.834, 17.922], [9.934, 6.065, 19.994], [9.866, 8.601, 18.958], [9.924, 7.512, 23.556], [2.925, 6.073, 22.033], [2.997, 8.638, 19.723], [1.134, 5.161, 19.336], [4.528, 7.998, 17.73], [2.633, 8.487, 15.783], [6.424, 6.076, 22.03], [4.478, 4.474, 19.487], [9.929, 2.259, 23.55], [4.888, 2.85, 18.434], [8.175, 8.664, 23.128], [0.258, 2.139, 17.162], [8.18, 4.668, 21.55], [1.179, 1.944, 21.731], [1.171, 9.915, 21.543], [2.178, 4.811, 16.239], [6.428, 9.956, 23.499], [2.987, 5.789, 19.97], [4.681, 9.916, 21.544], [9.93, 4.702, 23.507], [1.265, 9.446, 19.511], [2.925, 2.256, 23.556], [8.081, 6.273, 17.875], [9.802, 8.712, 16.257], [4.671, 4.666, 21.551], [4.675, 3.409, 23.131], [10.245, 3.438, 19.77], [6.426, 4.702, 23.501], [3.144, 6.774, 16.67], [6.404, 1.562, 17.991], [3.354, 10.16, 16.678], [2.36, 3.539, 18.785], [8.174, 7.193, 21.739], [9.927, 0.824, 22.023], [6.425, 2.262, 23.552], [1.176, 8.659, 23.128], [6.425, 0.827, 22.024], [2.928, 7.51, 23.559], [9.925, 9.954, 23.498], [8.177, 1.944, 21.736], [4.516, 5.376, 17.676], [2.42, 0.766, 19.872], [1.178, 3.408, 23.129], [1.176, 4.664, 21.548], [0.294, 4.08, 16.077], [8.213, 7.253, 11.101], [1.921, 0.865, 10.967], [8.754, 5.466, 13.847], [4.402, 6.416, 15.098], [6.876, 5.33, 14.757], [7.649, 3.121, 18.354], [4.763, 0.128, 18.021], [9.697, 3.411, 14.341], [3.438, 9.073, 13.676], [3.013, 0.624, 13.406], [4.568, 10.088, 15.112], [3.594, 3.494, 16.789], [6.168, 6.732, 18.11], [9.833, 5.852, 15.515], [7.498, 3.507, 15.961], [4.694, 1.551, 14.671], [1.367, 10.307, 17.651]]}, "run_times": ["melt and quench of 2 cells with the learned potential PET-MAD, 64 runs (162 atoms): 1,986 to 4,595 s each on 4 vCPUs (AMD EPYC, Intel Xeon).", "r²SCAN relaxation, 125 runs (162 atoms): 136 to 668 s each on 16 vCPUs (AMD EPYC, Intel Xeon).", "HSE06 single point, 4 runs (162 atoms): 524 to 683 s each on 16 vCPUs (AMD EPYC)."]}